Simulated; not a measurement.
{"formula": "NbO(PO4)", "space_group": "P4/n", "property": "Seebeck coefficient against doping and temperature", "of": {"carriers": "holes"}, "method": {"name": "Boltzmann equation at a constant relaxation time, on HSE06's bands with spin–orbit coupling, as our own script fitted them to its levels and r²SCAN's", "program": "The DFT code and BoltzTraP2 26.3.1"}, "notes": ["BoltzTraP2 interpolated the bands from 206 k-points that symmetry leaves distinct, and misses further points near the edges by about 2 meV.", "Each mass is that of one parabolic band with as many holes and the same conductivity or Seebeck coefficient.", "The values without an axis are for grains of all orientations side by side.", "While one sign of carrier conducts, the coefficient depends on how the relaxation time changes with energy, and not on its length. The second set of values has scattering in proportion to the density of states, which in doped crystals missed measurements by more, nearly always falling short, and sometimes had the wrong sign.", "Doping only moves the Fermi level in the static crystal's bands, which is crude at 10²¹ per cm³. Phonon drag and polarons are left out, and whether the crystal can be so doped or so heated isn't calculated.", "The remaining notes are on the crystal's structure and ground state.", "In a wide-gap oxide of Ti, V, Nb, Ta, Mo or W, the gap in r²SCAN is typically 0 to 15% below the measured edge of absorption, by our tests."], "caution": "Some of these results are doubtful; see the notes after them.", "values": {"net_doping_per_cm3": [1e+18, 1e+19, 1e+20, 1e+21], "seebeck_coefficient_microvolt_per_K": {"300 K": [743, 545, 348, 160], "600 K": [818, 619, 421, 226], "900 K": [857, 659, 460, 263]}, "seebeck_coefficient_with_scattering_by_density_of_states_microvolt_per_K": {"300 K": [692, 494, 298, 126], "600 K": [787, 589, 391, 202], "900 K": [838, 640, 442, 248]}, "seebeck_coefficient_by_axis_microvolt_per_K": {"a": {"300 K": [736, 538, 341, 153], "600 K": [815, 617, 419, 225], "900 K": [860, 662, 464, 268]}, "c": {"300 K": [752, 554, 357, 169], "600 K": [820, 622, 423, 226], "900 K": [853, 655, 457, 259]}}, "conductivity_over_relaxation_time_1e18_per_ohm_m_s": {"300 K": [0.012, 0.12, 1.2, 11], "600 K": [0.0098, 0.098, 0.98, 9.4], "900 K": [0.0087, 0.086, 0.86, 8.4]}, "conductivity_over_relaxation_time_by_axis_1e18_per_ohm_m_s": {"a": {"300 K": [0.0098, 0.098, 0.97, 8.8], "600 K": [0.0078, 0.078, 0.78, 7.4], "900 K": [0.0069, 0.069, 0.69, 6.7]}, "c": {"300 K": [0.016, 0.16, 1.6, 15], "600 K": [0.014, 0.14, 1.4, 13], "900 K": [0.012, 0.12, 1.2, 12]}}, "fermi_level_below_the_valence_band_top_eV": {"300 K": [-0.16, -0.1, -0.04, 0.03], "600 K": [-0.38, -0.26, -0.14, -0.01], "900 K": [-0.61, -0.43, -0.25, -0.07]}, "conductivity_mass_in_electron_masses": {"300 K": [2.4, 2.4, 2.4, 2.6], "600 K": [2.9, 2.9, 2.9, 3.0], "900 K": [3.3, 3.3, 3.3, 3.4]}, "seebeck_mass_in_electron_masses": {"300 K": [6.9, 6.9, 6.9, 6.7], "600 K": [6.1, 6.2, 6.1, 6.0], "900 K": [5.6, 5.6, 5.6, 5.4]}, "highest_power_factor_over_relaxation_time_1e10_W_per_m_K2_s": {"300 K": 28, "600 K": 48, "900 K": 58}, "doping_at_that_power_factor_per_cm3": {"300 K": 1e+21, "600 K": 1e+21, "900 K": 1e+21}, "seebeck_coefficient_at_that_power_factor_microvolt_per_K": {"300 K": 163, "600 K": 226, "900 K": 263}, "gap_of_these_bands_eV": 4.96}, "structure": {"origin_choice": 2, "cell": {"a": 6.419, "c": 4.103}, "sites": [["Nb", "2c", 0.25, 0.25, 0.2813], ["P", "2a", 0.25, 0.75, 0], ["O", "2c", 0.25, 0.25, 0.7098], ["O", "8g", 0.0561, 0.7302, 0.786]], "relaxed_in": "r²SCAN", "starting_structure": "a measured one from the Crystallography Open Database"}, "ground_state": {"method": "r²SCAN", "program": "dft", "energy_above_hull_meV_per_atom": 0, "magnetic_order": "none"}, "notes_on_the_results": {"notes": ["The bands are r²SCAN's, corrected by a fit to HSE06's own levels at 39 k-points. Near the edges the fit misses a point that is left out of it by about 3 meV, on average.", "The bands have a gap of 4.96 eV, against a gap of 3.82 eV in r²SCAN with spin–orbit coupling.", "Within 0.3 eV of their top, the valence bands have maxima at R (2 valleys, shared by 2 bands), at Γ (one valley, 0.01 eV lower), at Z (one valley, 0.06 eV lower), at Z (one valley, 0.14 eV lower) and further off at other points. Valleys with a barrier of under 15 meV between them count as one.", "The highest power factor is sought among the dopings of 10¹⁷ to 10²¹ per cm³ that give the coefficient the carriers' own sign, and leave the Fermi level within 0.5 eV of the gap. At 600 and 900 K it is still rising at one of those limits."], "on_the_method": {"known_error": "In our only tests with gaps over 1 eV in r²SCAN, on three oxides and TiCoSb, whose gaps reach 2.2 eV, it fell short of all 14 measured coefficients, typically by a third."}}, "run_times": {"this_property": ["r²SCAN+SOC single point with band energies, 5 runs (14 atoms, 54 k-points): from 7 s (bands at 4 k-points) to 20 s (bands at 105 k-points) on 16 vCPUs (AMD EPYC), summing to 67 s.", "Gaussian-process model of a hybrid's correction to the bands, 3 runs: 2 s each on 4 vCPUs (AMD EPYC), summing to 6 s.", "HSE06+SOC single point with band energies, 2 runs (14 atoms, 36 k-points, light settings): 72 s (bands at 12 k-points) and 80 s (bands at 18 k-points) on 16 vCPUs (AMD EPYC).", "BoltzTraP2, band interpolation and Boltzmann transport (14 atoms, 16 bands, 206 irreducible k-points): 5 s on 4 vCPUs (AMD EPYC).", "BoltzTraP2, band interpolation and search for valleys (14 atoms, 16 bands, 206 irreducible k-points): 3 s on 4 vCPUs (AMD EPYC).", "Together these used 59 vCPU-minutes."]}}